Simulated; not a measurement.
{"formula": "CrBAsO", "space_group": "Pmc2_1", "property": "magnetocrystalline anisotropy and orbital moments", "method": {"name": "r²SCAN with spin–orbit coupling, in the projected form, by second variation, summed by tetrahedra, without the spins' canting", "program": "dft", "known_error": "On 20 ferromagnetic metals in our tests, given their measured structures and orders, it had the measured easy direction for 16 and the anisotropy constant within a factor of two for 10, but another order can reverse its sign. r²SCAN has no unique form for spins that can tilt. On 60 random magnets with small cells, in the DFT code but with smearing, older PAW data and coarser k-meshes, the spin–orbit part in its multicollinear form, which we trust less, differed from the projected form's by a median of 21%, and had the other sign for 6."}, "notes": ["The anisotropy is for 0 K, and includes the dipolar energy. We haven't tested the orbital moments against measurements.", "The remaining notes are on the crystal's structure and ground state.", "r²SCAN can give a metal moments that are too large, or that the real one lacks, and can choose the wrong order."], "caution": "The crystal's structure or ground state is in some doubt; see the notes after the results.", "structure": {"cell": {"a": 2.586, "b": 6.524, "c": 5.717}, "sites": [["Cr", "2a", 0, 0.068, 0], ["B", "2b", 0.5, 0.3359, 0.4033], ["As", "2b", 0.5, 0.3598, 0.7726], ["O", "2a", 0, 0.2268, 0.3341]], "relaxed_in": "r²SCAN", "starting_structure": "a calculated one from the Open Quantum Materials Database"}, "values": {"anisotropy_constant_MJ_per_m3": 0.092, "anisotropy_energy_meV_per_magnetic_atom": 0.028, "easy_axis": "c", "hard_axis": "a", "direction_is_clear_of_the_k_point_error": true, "orbital_moments_μB": {"spins along c": {"Cr": -0.007}, "spins along b": {"Cr": -0.008}}}, "ground_state": {"method": "r²SCAN", "program": "dft", "energy_above_hull_meV_per_atom": 591, "magnetic_order": "antiferromagnetic"}, "notes_on_the_results": {"notes": ["In the calculated order, spins are opposed in all of the Cr–Cr pairs at 2.59 Å and in all at 2.99 Å. The real crystal's pattern can be another.", "Spin–orbit coupling is added to the collinear state by second variation. In r²SCAN the spin moments within atomic spheres are Cr ±3.12 μB.", "The easiest direction is c. Spins along b cost 0.0277 meV per magnetic atom more, and along a, the hardest, 0.1330. The barrier between the first two is K = 0.092 MJ/m³, to within about 0.011 from the k-points and how they are summed.", "In meV per magnetic atom, the energy along b less that along c is made of +0.073 from spin–orbit coupling in second variation with smearing, −0.005 from removing the smearing and −0.041 from the dipolar fields between the atoms (without a sample's shape). Half the change in each element's spin–orbit energy is Cr +0.027, B +0.000, As +0.045, O +0.000. That splits what two elements cause together equally between them, and would add up to the first part if second order were exact.", "Orbital moments are means over a site's atoms, projected on orthogonalised (Löwdin) atomic orbitals, in second variation, and positive where parallel to the atom's spin.", "The dipolar part is summed over the spin density of the run without spin–orbit coupling. It leaves out each atom's field on itself, taking an atom to be all the points that lie nearest to it. With touching spheres as the atoms, it would be −0.038 meV per magnetic atom, in place of −0.041.", "In its projected form, r²SCAN sees the spin density only along the direction that is being tested, so a tilt of the spins away from that direction has no exchange field. Symmetry lets the spins cant when they lie along some of these directions. The projected form leaves out the energy of that canting, which can exceed the whole anisotropy, and reverse its sign.", "The finest k-mesh has 2,400 points. The directions' energies are summed on it by tetrahedra, which have no smearing but converge more slowly with the k-mesh. The density, the spin and orbital moments and the elements' shares have a Gaussian smearing of 0.1 eV. The PAW data and the cutoff, of 594 eV, are the defaults of the DFT code.", "The remaining notes are on the crystal's structure and ground state.", "Another structure of this formula, one from OQMD in space group Pmc2_1 too but with its atoms arranged differently, lies 97 meV per atom below the crystal.", "The ground state's bands, in r²SCAN, touch or overlap only slightly, and that functional can close a real gap."]}, "run_times": {"this_property": ["r²SCAN single point (16 atoms, 300 k-points, spin-polarised): 31 s on 8 vCPUs (Intel Xeon).", "NumPy and SciPy, dipolar sum over the spin density: 5 s on 8 vCPUs (Intel Xeon).", "r²SCAN single point with force-theorem magnetic anisotropy, continued from the converged state (16 atoms, 300 k-points, 2,400-point k-mesh for the non-self-consistent bands, spin-polarised): 6.7 min on 8 vCPUs (Intel Xeon).", "Together these used 59 vCPU-minutes."]}}